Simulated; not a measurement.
{"property": "core-level binding energies and their shifts (XPS)", "surface": "dried amorphous SiO₂, with strained, exposed Si and 1.4 free OH per nm²", "species": "MoOCl4 (tetrachlorooxomolybdenum), after a reaction on the surface. Its Mo is bonded to 1 O of the surface; its O is bonded to 1 Si of the surface. It has gone into one of the slab's bonds. Within the slab 1 Si–O bond opened.", "structure_from": "r²SCAN+rVV10 in our DFT code relaxed it, after a search with a learned potential. That search was for the whole adsorbate and met this product on the way, so other products may lie lower, and the barrier to it wasn't calculated.", "series": ["Core levels of the products of the adsorption of compounds of Mo on dried amorphous SiO₂, with strained, exposed Si and 1.4 free OH per nm², changing the ligands", "Core levels of the products of the adsorption of MoOCl4 on amorphous SiO₂, changing how the surface is ended"], "slab": "The slab was cut from a glass that the learned potential PET-MAD-S 1.6 quenched from the melt, and that r²SCAN+rVV10 relaxed to zero stress. Its lower part is held, and the cut bonds there are capped with H or OH. That potential chose which silanols to condense, and annealed the top, and r²SCAN+rVV10 then chose among several forms. Here its cell has 59 O, 29 Si, 8 H, Mo and 4 Cl in all, on 1.45 nm², which makes 0.69 of the added species per nm². This is one patch of 1.5 nm² of one glass, whose sites differ from each other and from other patches'. It has strained small rings, and hollows about 5 Å deep. Its two silanols are a vicinal pair, with no hydrogen bond. One top Si is strongly flattened, and may be unusually reactive. The clean face is metastable, as a rearranged form of a slab of 95 atoms lies about 2.4 eV lower in r²SCAN+rVV10.", "definition": "A binding energy is the energy that takes one electron out of that atom's core shell, with the other electrons relaxed and the nuclei held, as in the main line of an X-ray photoelectron spectrum (XPS). It counts from the clean face's vacuum level, with the substrate's own lines held where they are on the clean face, as spectra are aligned in practice. A measured spectrum counts from the sample's Fermi level, and so lies several eV lower, so it's the distances between the lines here, the substrate's included, that compare with one. A shift is this line less the other, so that a positive one is a higher binding energy. Its initial-state part is the change in the depth of the shell's Kohn–Sham level without a hole, and its final-state part is the rest, which is negative where the hole is better screened. Satellites, multiplets and vibrations are left out.", "method": "Plane-wave PAW DFT in VASP 6.6.1, in r²SCAN, HSE06 and PBEsol, all on that one structure, with a cutoff of 450 eV, real-space projectors, Gaussian smearing of 0.05 eV, the Γ point, and the Coulomb kernel cut off across the vacuum. The PAW files are O, Si_GW, H, Mo_sv and Cl_GW. Each energy is the difference of two self-consistent total energies, with and without the hole (ΔSCF). The hole is spherical and has no spin, and the rest of the core is frozen. The runs have no spin. The electron leaves the slab. Our own classical correction turns the thin slab, with a hole in every cell, into a thick solid with one hole. It treats the hole as a charge in a layered dielectric (after Komsa and Pasquarello, Phys. Rev. Lett. 110, 095505, 2013), whose permittivity is the slab's own answer to a field in r²SCAN. With a hole the bands' fillings are held, with few or no empty bands, so VASP's warnings of too few bands and of their order are expected. The energy is minimised until a step gains under 3 meV, or for at most 16 steps (twice, if those still gain over 30), in PBEsol from the ground state's orbitals, and then in each other functional from the last one's. That aims at the state which grows out of the ground state, though where the hole pulls an empty level down, electrons can drift into it. Charges are Bader's, from critic2, and count the hole's own. They're only a rough guide to a shift, since a hole makes its atom's basin swell, and the border between two atoms of one element moves easily. So a species' gain of Bader electrons overstates what the hole draws from the slab, most of all where its atom is bonded to the surface. A bond here is a distance within about 0.4 Å of the sum of two covalent radii.", "scale": "", "known_errors": "Our lab check was on OH, water and small molecules on oxides, half of them on TiO₂. r²SCAN missed 14 measured shifts between two lines of one element in one sample by 0.30 eV on average, or 11% of their mean size (HSE06 by 0.31 eV and PBEsol by 0.29 eV), and by 1.1 at most, and had the right sign in 14 of the 14 of 0.2 eV or more. It missed 4 distances between lines of unlike elements by 0.34 eV on average, or 0.16% (HSE06 by 0.26 eV and PBEsol by 0.53 eV), and by 0.5 at most. That met our own marks. It had no case like this one, with such a species on this sort of substrate, so these values' errors may be larger. A transition metal's own line in a compound is less sure: r²SCAN missed 6 measured shifts of Ti, Cr, Fe and Co between gases by 0.45 eV on average, or 18% (HSE06 by 0.30 eV). The scale of Mo is set in a metallic crystal, and carries over to other materials less well. On such scales r²SCAN's binding energies of gases were off from measurements by -0.1 to +0.1 eV for Sn, -1.2 to -0.3 eV for Ti, -1.1 to -0.3 eV for Cr, +0.3 to +0.4 eV for Fe and +0.2 to +0.9 eV for Co (at most 0.3%), and no other element was tested. A distance between such a line and another element's has that error too, and shifts between like compounds should be surer. On the molecules by which we chose the PAW files, r²SCAN's shifts differed on average from those of all-electron PySCF, whose whole core relaxes, by 0.17 eV for Mo (3%; 4 molecules; 0.04 eV in the final-state part alone), 0.03 eV for O (2%; 8 molecules; 0.05 eV in the final-state part alone), 0.09 eV for Cl (3%; 7 molecules; 0.03 eV in the final-state part alone) and 0.18 eV for Si (7%; 6 molecules; 0.11 eV in the final-state part alone). In tests on a few insulators and semiconductors, a line moved by 0.03 eV on average and 0.16 at most with the holes twice as far apart, at the same coverage (21 holes, in PBEsol); by 0.03 eV on average and 0.10 at most with a thicker slab (9 holes, in PBEsol); by 0.01 eV on average and 0.08 at most with a finer k-mesh (15 holes, in PBEsol); by 0.03 eV on average and 0.13 at most with a cutoff of 600 eV and exact projectors (9 holes, in r²SCAN). Between our thin slabs of one compound, the distance of the substrate's own lines from each other varies by up to about 0.4 eV (0.7 in SrTiO₃). No shift of a surface species from a free molecule was checked against measurements, and such a one also has the error of the face's vacuum level. The lines are for this coverage, and include the field of the species in the other cells. In three PBEsol tests outside metals, a quarter of the coverage moved a line by 0.14 to 0.37 eV, or 14 to 27% of the species' change to the vacuum level. A line also depends on its structure: bonds 0.02 Å shorter moved one molecule's Hf 4f by 0.22 eV.", "substrate": {"about": "Its own lines are of a hole on one atom near the clean slab's middle, which is only 5 Å under its outermost atoms, moved by their initial-state shifts to the mean of that element's atoms there.", "binding_energy_eV": {"Si 2p3/2": {"r²SCAN": 108.81, "HSE06": 108.85, "PBEsol": 108.57}, "O 1s": {"r²SCAN": 538.17, "HSE06": 538.16, "PBEsol": 538.18}}, "standard_deviation_of_those_atoms'_levels_in_r²SCAN_eV": {"Si": 0.18, "O": 0.16}, "electronic_permittivity_in_the_slab's_middle_in_r²SCAN": 2.3, "change_of_the_vacuum_level_from_the_clean_face's_in_r²SCAN_eV": 0.22}, "lines": [{"line": "Mo 3d5/2", "atom": "Mo1", "which_is": "Mo in Cl4MoO, bonded to O and 4 Cl, and to O of the surface", "atoms_like_it_with_itself": 1, "bond_lengths_ang": {"O": [1.85], "Cl": [2.28, 2.29, 2.35, 2.36], "surface O": [1.85]}, "height_over_the_clean_face's_outermost_heavy_atom_ang": 1.3, "doubt": "Its energy was slow to settle, probably as electrons drifted into a level that the hole pulls down. So every functional's value may include some or all of that transfer, and a measured line may be split, or lie higher. The functionals differ by over 1 eV, which is far more than usual.", "binding_energy_eV": {"r²SCAN": 239.4, "HSE06": 240.4, "PBEsol": 238.78}, "shifts": [{"from": "free MoOCl4's Mo bonded to O and 4 Cl", "eV": {"r²SCAN": -0.67, "HSE06": -0.39, "PBEsol": -0.75}, "initial-state_part_in_r²SCAN_eV": 0.65, "final-state_part_in_r²SCAN_eV": -1.32}], "in_r²SCAN": {"bader_charge_without_and_with_the_hole_e": [2.53, 2.12], "species'_gain_of_bader_electrons_with_the_hole": 0.46, "correction_for_the_hole's_images_already_included_eV": 2.39}}, {"line": "O 1s", "atom": "O2", "which_is": "O in Cl4MoO, bonded to Mo, and to Si of the surface", "atoms_like_it_with_itself": 1, "bond_lengths_ang": {"Mo": [1.85], "surface Si": [1.65]}, "height_over_the_clean_face's_outermost_heavy_atom_ang": 0.3, "binding_energy_eV": {"r²SCAN": 537.57, "HSE06": 537.64, "PBEsol": 537.58}, "shifts": [{"from": "the substrate's own line", "eV": {"r²SCAN": -0.6, "HSE06": -0.52, "PBEsol": -0.6}, "initial-state_part_in_r²SCAN_eV": 0.92, "final-state_part_in_r²SCAN_eV": -1.52}, {"from": "free MoOCl4's O bonded to Mo", "eV": {"r²SCAN": -1.55, "HSE06": -1.58, "PBEsol": -1.54}, "initial-state_part_in_r²SCAN_eV": -1.1, "final-state_part_in_r²SCAN_eV": -0.45}], "in_r²SCAN": {"bader_charge_without_and_with_the_hole_e": [-1.21, -0.79], "species'_gain_of_bader_electrons_with_the_hole": 0.21, "correction_for_the_hole's_images_already_included_eV": 2.4}}, {"line": "Cl 2p3/2", "atom": "Cl3", "which_is": "Cl in Cl4MoO, bonded to Mo", "atoms_like_it_with_itself": 4, "bond_lengths_ang": {"Mo": [2.36]}, "hydrogen_bonds": ["accepted from O, 2.35 Å from the H"], "height_over_the_clean_face's_outermost_heavy_atom_ang": 1.9, "binding_energy_eV": {"r²SCAN": 204.58, "HSE06": 204.68, "PBEsol": 204.58}, "shifts": [{"from": "free MoOCl4's Cl bonded to Mo", "eV": {"r²SCAN": -1.21, "HSE06": -1.16, "PBEsol": -1.23}, "initial-state_part_in_r²SCAN_eV": -0.48, "final-state_part_in_r²SCAN_eV": -0.73}], "in_r²SCAN": {"bader_charge_without_and_with_the_hole_e": [-0.48, 0.08], "species'_gain_of_bader_electrons_with_the_hole": 0.17, "range_of_the_like_atoms'_initial-state_shifts_from_this_one_eV": [-0.08, 0.38], "correction_for_the_hole's_images_already_included_eV": 2.47}}, {"line": "Si 2p3/2", "atom": "Si4", "which_is": "surface Si bonded to 3 O, and to O of the species", "atoms_like_it_with_itself": 1, "bond_lengths_ang": {"O": [1.61, 1.62, 1.64], "species O": [1.65]}, "height_over_the_clean_face's_outermost_heavy_atom_ang": -1.3, "binding_energy_eV": {"r²SCAN": 109.09, "HSE06": 109.17, "PBEsol": 108.83}, "shifts": [{"from": "the substrate's own line", "eV": {"r²SCAN": 0.28, "HSE06": 0.32, "PBEsol": 0.26}, "initial-state_part_in_r²SCAN_eV": 0.47, "final-state_part_in_r²SCAN_eV": -0.19}], "in_r²SCAN": {"bader_charge_without_and_with_the_hole_e": [3.23, 3.47], "correction_for_the_hole's_images_already_included_eV": 2.29}}, {"line": "O 1s", "atom": "O5", "which_is": "surface O bonded to Si, and to Mo of the species", "atoms_like_it_with_itself": 1, "bond_lengths_ang": {"Si": [1.65], "species Mo": [1.85]}, "height_over_the_clean_face's_outermost_heavy_atom_ang": -0.2, "binding_energy_eV": {"r²SCAN": 537.51, "HSE06": 537.56, "PBEsol": 537.51}, "shifts": [{"from": "the substrate's own line", "eV": {"r²SCAN": -0.66, "HSE06": -0.6, "PBEsol": -0.66}, "initial-state_part_in_r²SCAN_eV": 0.87, "final-state_part_in_r²SCAN_eV": -1.53}], "in_r²SCAN": {"bader_charge_without_and_with_the_hole_e": [-1.23, -0.81], "correction_for_the_hole's_images_already_included_eV": 2.4}}], "agreement_of_the_functionals": {"shifts_whose_sign_they_agree_on": 6, "shifts_whose_sign_they_disagree_on": 0, "their_mean_span": "0.11 eV, or 14% of the shifts' mean size"}, "clean_face's_top_atoms'_binding_energies_in_r²SCAN_eV": ["O bonded to H and Si, 0.3 Å deep: 538.64", "Si bonded to 4 O, 1.1 Å deep: 109.34", "O bonded to 2 Si, 1.6 Å deep: 537.91"], "structure": {"about": "In Å, with z along the outward normal. The atoms with lines are numbered, and the rest of the species and the slab's nearest atoms follow.", "cell_ang": [[12.048, 0.0, 0.0], [-0.184, 12.041, 0.0], [0.0, 0.0, 24.0]], "atoms": ["Mo1 0.00 0.00 0.00", "O2 1.30 0.84 -1.02", "Cl3 1.46 -1.75 0.63", "Si4 1.83 1.09 -2.56", "O5 -0.42 -1.02 -1.48", "Cl 0.67 1.04 1.92", "Cl -1.50 1.65 -0.48", "Cl -1.73 -1.11 1.14", "O 3.13 2.04 -2.37", "O 0.64 1.86 -3.34", "O 2.19 -0.38 -3.18", "Si -0.38 -2.28 -2.55", "H 1.03 -3.26 -1.13", "H -3.31 -1.00 -0.71", "O -1.86 -2.87 -2.63", "O 0.11 -1.68 -3.98", "O 0.70 -3.36 -2.03", "Si 4.23 2.88 -3.22", "Si 1.67 -1.44 -4.34", "O -3.54 -0.97 -1.65", "Si -0.19 3.08 -4.06", "O -1.26 3.76 -3.00", "Si -3.38 -2.29 -2.55", "O 4.82 1.80 -4.25"]}, "run_times": ["the ground state of a slab in VASP, in PBEsol and then r²SCAN and then HSE06, with its answer to a field (101 atoms): 1,286 s on 16 vCPUs (AMD EPYC).", "a core hole of a slab in VASP, in PBEsol and then r²SCAN and then HSE06, 5 runs (101 atoms): 599 to 1,292 s each on 16 vCPUs (AMD EPYC, Intel Xeon)."]}